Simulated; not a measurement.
{"formula": "PtC8H12S4", "space_group": "P-1", "property": "refractive index and optical absorption", "method": {"name": "r²SCAN+rVV10 by independent particles, moved to HSE06's gap, without excitons, local fields, phonons or spin–orbit coupling", "program": "dft", "known_error": "In our tests on three crystals of molecules or rare-gas atoms the refractive index was 6 to 9% too high, partly because their relaxed cells are denser than the measured ones."}, "notes": ["If p, d or f levels of Pt form a band edge, spin–orbit coupling mixes them, which can brighten a weak or forbidden transition, though not one that parity forbids, and can shrink the spread between polarisations.", "The onsets rest on HSE06's gap, which is too narrow in such crystals, and leave out excitons, which lower a real edge and so take back much of that error, or reverse it. In our two tests, that gap lay 0.3 and 0.4 eV above the measured edge of absorption."], "caution": "Some of these results are doubtful; see the notes after them.", "structure": {"cell": {"a": 6.905, "b": 7.147, "c": 7.448, "alpha": 61.9, "beta": 62.47, "gamma": 88.5}, "sites": [["Pt", "1a", 0, 0, 0], ["C", "2i", 0.159, 0.7505, 0.7191], ["C", "2i", 0.1665, 0.6479, 0.5823], ["C", "2i", 0.3227, 0.7501, 0.7778], ["C", "2i", 0.4861, 0.3525, 0.2942], ["H", "2i", 0.0221, 0.6574, 0.5576], ["H", "2i", 0.1684, 0.4754, 0.674], ["H", "2i", 0.3197, 0.7305, 0.4072], ["H", "2i", 0.376, 0.3409, 0.2304], ["H", "2i", 0.3855, 0.2716, 0.4875], ["H", "2i", 0.4506, 0.4747, 0.7758], ["S", "2i", 0.0566, 0.1303, 0.1992], ["S", "2i", 0.3107, 0.8665, 0.9354]], "relaxed_in": "r²SCAN+rVV10", "starting_structure": "a measured one from the Crystallography Open Database"}, "values": {"refractive_index_at_long_wavelengths": 2.65, "electronic_permittivity": 7.8, "refractive_index_at_589_nm": 1.34, "refractive_index_at_589_nm_by_polarisation": {"at 34° from b": 0.1, "at 59° from b": 1.64, "at 14° from a": 2.29}, "birefringence_at_long_wavelengths": 2.053, "birefringence_at_589_nm": 2.19, "abbe_number": null, "onset_of_direct_absorption_at_1_per_μm_eV": 0.68, "onset_above_band_gap_eV": 0.01, "onset_of_direct_absorption_at_10_per_μm_eV": 1.08, "direct_absorption_at_589_nm_per_μm": 5.8, "efficiency_of_an_ideal_solar_cell_0.5_μm_thick_by_direct_absorption_percent": 20.2}, "ground_state": {"method": "r²SCAN+rVV10", "program": "dft", "energy_above_hull_meV_per_atom": 89, "magnetic_order": "none"}, "notes_on_the_results": {"notes": ["Every transition is moved up by 0.22 eV, which makes the least direct gap 0.67 eV, as in HSE06. That is also its band gap.", "The transition across r²SCAN+rVV10's least direct gap, at Γ, is weak: its Kane energy 2|p|²/m is 0.44 eV, as a mean over polarisations. No transition at that point up to 3.0 eV higher has a mean Kane energy of 1 eV.", "Some polarisation reaches 1 per μm at 0.67 eV, and at 1.09 eV all of them do, a spread of 0.43 eV. The first polarisation lies at 33° from b and the last at 28° from a, 88° apart.", "Up to 8 eV, the mean ε₂, smoothed by 0.1 eV, has 5 peaks, of which the lowest in energy and the most prominent are 10 at 1.2 eV, 2.6 at 3.1 eV, 5.7 at 5.0 eV and 3.0 at 7.4 eV.", "Light of 589 nm lies above the direct gap, so the index there is the real part of a complex one, which we haven't tested and which can change fast with the wavelength. The mean index rises by 0.3994 from 656 to 486 nm, for an Abbe number of 0.9, which doesn't count, since the crystal absorbs at or near those wavelengths.", "The mean indices, the absorption, its onsets and the efficiency are from n and k averaged over the three principal polarisations, whose permittivities are the eigenvalues of the complex tensor. The electronic permittivity is the mean of those eigenvalues in the static limit, and so needn't be the mean index squared. At 589 nm the three polarisations have indices of 0.10, 1.64 and 2.29, and coefficients 4πk/λ of 17, 0.10 and 0.54 per μm. The onsets that are given for single polarisations are for linear ones, which needn't be these. Where the polarisations differ much, a real film or powder can be far from their mean, depending on its grains' size and orientation. For the first polarisation, ε₁ is negative, and a flat face would reflect 79% of the light, so the coefficient says how fast light dies away inside the crystal, and not how much of a beam is absorbed. Strong transitions at lower photon energies push at least one polarisation's ε₁ near or below zero there. Local fields and those transitions' lifetimes would move and weaken that resonance, so the values at this wavelength are only rough.", "Sunlight (AM1.5G) offers 61.1 mA/cm² above the band gap of 0.67 eV, of which a film 500 nm thick on a mirror, with no reflection at its front, absorbs 56.1. With only the radiative loss of a perfect absorber with that gap, a film's efficiency would be 20.2%.", "At photon energies where a polarisation has a negative ε₁ and an ε₂ under 0.05, it reflects light and hardly absorbs it, so its k counts as zero in the absorption, the onsets and the efficiency.", "The remaining notes are on the crystal's structure and ground state.", "In r²SCAN+rVV10, a gap as narrow as this crystal's is often half the real one, or less."]}, "run_times": {"this_property": ["HSE06 single point with band energies (25 atoms, 4×4×4 k-mesh, bands at 1 k-point): 24 s on 32 vCPUs (AMD EPYC).", "HSE06 single point (25 atoms, 4×4×4 k-mesh): 24 s on 32 vCPUs (AMD EPYC).", "r²SCAN+rVV10 single point with independent-particle optics (25 atoms, 120 k-points, 60-point k-mesh for the optics, 113 bands, k·p interpolation between the k-points): 26 s on 16 vCPUs (AMD EPYC).", "r²SCAN+rVV10 single point with independent-particle optics (25 atoms, 120 k-points, 1 k-point for the optics, 34 empty bands): 19 s on 16 vCPUs (AMD EPYC).", "Together these used 38 vCPU-minutes."]}}